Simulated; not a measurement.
{"formula": "LaNiAl3", "space_group": "Pnma", "property": "relaxed structure and formation energy", "method": {"name": "r²SCAN", "program": "dft", "known_error": "On alloys and other crystals with few anions or none in our tests, it missed measured formation enthalpies by 0.05 eV per atom and volumes by 1.5% on average. Its competing phases and elements may have used any of our builds. Put on one zero, their energies agreed within 0.13 meV per atom in nine of ten, but about one magnetic run in fifty ended in another state."}, "notes": ["A learned potential took the relaxation's first steps, and DFT finished it. No distortion of lower symmetry was looked for, except any that an order of spins or orbitals brings, so the crystal may be unstable against one.", "The hull is built from a list of measured and predicted phases of these elements, in the same method. Most of those were relaxed by a learned potential and then loosely by DFT, which in a few left the potential's cell as it was.", "In our tests the cohesive energies of 22 transition metals missed by 0.4 eV per atom on average, and a compound carries its elements' errors in proportion.", "The states at the Fermi level are averaged over about 0.1 eV.", "A label such as Al1 counts that element's sites, in the structure's order.", "The formation energy is relative to double hcp La, ferromagnetic fcc Ni and fcc Al.", "Our list of phases has no other structure of this formula, so none was compared."], "values": {"formation_energy_eV_per_atom": -0.576, "energy_above_hull_meV_per_atom": 37, "cohesive_energy_eV_per_atom": 4.45, "band_gap_eV": 0.0, "states_at_fermi_level_per_eV_per_atom": 0.5, "unenhanced_sommerfeld_coefficient_mJ_per_K2_per_mol_of_atoms": 1.17, "density_g_per_cm3": 4.94, "volume_Å3_per_atom": 18.71, "magnetic_order": "none", "dimensions_of_bonding": 3, "is_polar": false, "nearest_neighbours_Å": {"Ni–Al": 2.35, "La–Al": 3.13}, "neighbours": {"La": "11 Al at 3.13 to 3.69 Å, 2 Ni at 3.21 Å and 2 La at 3.63 Å", "Ni": "7 Al at 2.35 to 2.53 Å and 2 La at 3.21 Å", "Al1": "3 Ni (1 at 2.50 and 2 at 2.53 Å), 6 Al at 2.62 to 3.03 Å and 3 La (2 at 3.13 and 1 at 3.24 Å)", "Al2": "2 Ni at 2.52 Å, 6 Al at 2.62 to 3.01 Å and 4 La (2 at 3.18, 1 at 3.43 and 1 at 3.69 Å)", "Al3": "2 Ni at 2.35 and 2.44 Å (163° apart), 6 Al (2 at 2.91, 2 at 2.99 and 2 at 3.03 Å) and 4 La (2 at 3.32, 1 at 3.35 and 1 at 3.42 Å) [distorted cuboctahedron]"}, "lowest_mixture_of_other_formulas": [{"formula": "LaNi2Al5", "space_group": "Immm", "share_of_atoms": 0.4, "formation_energy_eV_per_atom": -0.636, "structure_is_from": "the Materials Project"}, {"formula": "LaAl2", "space_group": "Fd-3m", "share_of_atoms": 0.3, "formation_energy_eV_per_atom": -0.541, "structure_is_from": "the Materials Project"}, {"formula": "LaNi2Al3", "space_group": "Cmcm", "share_of_atoms": 0.3, "formation_energy_eV_per_atom": -0.654, "structure_is_from": "the Materials Project"}], "energy_above_that_mixture_meV_per_atom": 37}, "structure": {"cell": {"a": 8.264, "b": 4.14, "c": 10.938}, "sites": [["La", "4c", 0.1799, 0.25, 0.0093], ["Ni", "4c", 0.1025, 0.25, 0.3561], ["Al", "4c", 0.0526, 0.25, 0.5816], ["Al", "4c", 0.3609, 0.25, 0.7274], ["Al", "4c", 0.3782, 0.25, 0.2766]], "relaxed_in": "r²SCAN", "before_relaxation": {"source": "a calculated one from the Alexandria database", "space_group": "Pnma", "cell": {"a": 8.317, "b": 4.162, "c": 10.951}, "sites": [["La", "4c", 0.1813, 0.25, 0.0102], ["Ni", "4c", 0.1013, 0.25, 0.3553], ["Al", "4c", 0.0535, 0.25, 0.5816], ["Al", "4c", 0.3608, 0.25, 0.726], ["Al", "4c", 0.3781, 0.25, 0.2794]]}}, "notes_on_the_results": {"notes": ["The relaxed crystal is itself among the listed phases, one built by analogy with a form of SmNiAl₃.", "No lower state came from starting with parallel or opposed spins."]}, "run_times": {"relaxation_and_ground_state": ["r²SCAN single point, 3 runs (20 atoms): from 16 s (108 k-points, light settings) to 44 s (36 k-points, spin-polarised) on 4 vCPUs (AMD EPYC), summing to 81 s.", "r²SCAN single point, 10 runs: from 9 s (20 atoms, 150 k-points, light settings) to 44 s (40 atoms, 75 k-points, spin-polarised, light settings) on 16 vCPUs (AMD EPYC), summing to 3.3 min.", "r²SCAN relaxation (20 atoms, 120 k-points, 5 steps): 16 s on 16 vCPUs (AMD EPYC).", "r²SCAN single point with band energies (20 atoms, 120 k-points, bands at 113 k-points): 22 s on 16 vCPUs (AMD EPYC).", "Together these used 69 vCPU-minutes."]}}